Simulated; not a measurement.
{"formula": "Sc(H2PO4)3", "space_group": "R3c", "property": "effective masses", "method": {"name": "r²SCAN without spin–orbit coupling or phonons, as the bare bands' conductivity masses, averaged over each edge's carriers at 300 K", "program": "The DFT code and BoltzTraP2 26.3.1"}, "notes": ["A carrier's mass is the harmonic mean over directions.", "The distance to the next band is the least at one k-point, among the states within 0.1 eV of the edge.", "A density-of-states mass gives the effective density of states at 300 K, and can lie under the conductivity mass where a band isn't parabolic.", "The remaining notes are on the crystal's structure and ground state.", "The gap in r²SCAN is typically 20 to 30% too narrow, by our tests."], "caution": "Some of these results are doubtful; see the notes after them.", "values": {"electron_mass_mₑ": 6.6, "electron_masses_by_direction_mₑ": {"in the ab plane": 7.5, "along c": 5.3}, "electron_density_of_states_mass_mₑ": 7.3, "effective_density_of_conduction_states_at_300_K_per_cm3": 5e+20, "conduction_bottom_at": "Γ", "distance_to_the_next_conduction_band_eV": 0.0, "hole_mass_mₑ": 8.5, "hole_masses_by_direction_mₑ": {"in the ab plane": 7.5, "along c": 11}, "hole_density_of_states_mass_mₑ": 6.8, "effective_density_of_valence_states_at_300_K_per_cm3": 4.5e+20, "valence_top_at": "Γ", "distance_to_the_next_valence_band_eV": 0.0}, "structure": {"cell": {"a": 8.3, "c": 26.02}, "sites": [["Sc", "6a", 0, 0, -0.0006], ["H", "18b", -0.0162, 0.4967, 0.019], ["H", "18b", 0.0526, 0.2615, 0.7622], ["P", "18b", 0.0105, 0.3314, 0.5836], ["O", "18b", 0.0327, 0.5022, 0.9498], ["O", "18b", 0.0541, 0.2285, 0.544], ["O", "18b", 0.1604, 0.4371, 0.622], ["O", "18b", 0.1798, 0.3813, 0.8889]], "relaxed_in": "r²SCAN", "starting_structure": "a calculated one from the Materials Project"}, "ground_state": {"method": "r²SCAN", "program": "dft", "energy_above_hull_meV_per_atom": 0, "magnetic_order": "none"}, "notes_on_the_results": {"on_the_method": {"known_error": "We have no test on bands as narrow as its electrons' and holes', whose masses depend strongly on the functional, and whose real carriers often hop as small polarons."}}, "run_times": {"this_property": ["r²SCAN single point with band energies, 5 runs (44 atoms, 25 k-points): from 19 s (bands at 17 k-points) to 3.5 min (bands at 320 k-points) on 16 vCPUs (AMD EPYC), summing to 8.4 min.", "BoltzTraP2, band interpolation and Boltzmann transport (44 atoms, 15 bands, 217 irreducible k-points): 5 s on 4 vCPUs (Intel Xeon).", "Together these used 2.2 vCPU-hours."]}}